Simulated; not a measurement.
{"reaction": "[Au(H₂O)₄]³⁺ + NO₃⁻ ⇌ [Au(NO₃)(H₂O)₃]²⁺ + H₂O", "what": "Binding of NO₃⁻, to give Au(III) with 1 × nitrate, at a net charge of +2", "ligand": {"name": "nitrate", "as_a_neutral_molecule": "HNO₃", "SMILES_without_its_movable_protons,_and_with_its_donors_numbered": "[O-:1][N+]([O-:2])=[O:3]"}, "about": "An equilibrium in water at 25 °C and infinite dilution, of the sort that decides what wet etches, cleans and polishes dissolve and keep in solution. A complex here has one central atom, and is given in its lowest form found, with whatever number of bound waters that has. Ions and ligands are crossed to fill series, so many of these species would really precipitate, polymerise or react further, or form too slowly to be seen, and none of that is considered.", "series": ["Binding of NO₃⁻, to give M(III) with 1 × nitrate, at a net charge of +2", "Binding of L, with a charge of −1, to give Au(III) with 1 × L, at a net charge of +2", "Binding of NO₃⁻, to give Au(III) with n × nitrate, at a net charge of +3 − n"], "method": {"solvent": "There are two models of the water, both inside a continuum. The fuller one gives each solute 12 explicit outer waters, beyond any that are bound to its centre. The other has no outer waters. The continuum has no hydrogen bonds, and hydrates small or highly charged ions too weakly, so without outer waters a reaction that neutralises charge is often too favourable by many powers of ten.", "structures": "The learned potential OrbMol-v2, with a cheap continuum and corrections from DFT, searched the number of bound waters, the donors, the protons' places, the shape and the conformation. The lowest forms were then relaxed in B3LYP-D4 by PySCF, in C-PCM water with SMD's radii, with def2-SVP on H to F, def2-TZVP on heavier atoms (less the main groups' f functions), and diffuse functions on N, chalcogens and halogens. They were ranked by their free energy in ωB97M-V, the main method, less 8 kJ/mol for each bound water, which is our estimate of its gain from outer waters. The lowest was given outer waters, as were any close second and any likely form with one or two more bound waters, which may last only among outer ones. The lowest of those was then taken, by that method and the potential's vibrations, or by DFT's own where those were in doubt. It's used in every method. The model with no outer waters uses the form from which that cluster was begun, which needn't be its own lowest. Except under its clusters, a species is described below as it is with no outer waters.", "outer_waters": "The learned potential searched about 250 arrangements of the outer waters on that form, and B3LYP-D4 relaxed the whole of the likeliest cluster in which the solute keeps its protons and ligands. Its vibrations are from one-sided differences of DFT's forces, less the potential's estimate of their anharmonic error. A solute X has the chemical potential of X(H₂O)₁₂, less that of (H₂O)₁₂ at a twelfth of the liquid's concentration. One minimum so stands for the liquid's many arrangements. Bound waters may come off as it relaxes, which leaves more than 12 outer ones, and those further ones are subtracted at water's own chemical potential. The solute's conformation isn't searched again among the waters, so it may keep an inner hydrogen bond that they would really open. A free ligand, or an ion with only water's ligands, usually has the mean of two or three independent searches. Any CCSD(T) value with outer waters is ωB97M-V's, plus what CCSD(T) changes in the reaction without them, in which each proton is for this counted as H₃O⁺ less H₂O. There is none if a species has another form among the waters.", "free_energies": "All methods share the terms for nuclear motion: a rigid rotor with B3LYP-D4's unscaled harmonic vibrations, from differences of its forces, with Grimme's free-rotor entropy for modes under about 100 cm⁻¹. Small imaginary wavenumbers, which waters' nearly free turns often give, count as real. The terms include the spin's multiplicity and the symmetry number, which for a complex and its clusters is that of its donors on the nearest ideal polyhedron, halved if it's chiral and its ligand isn't. A linear complex has the whole molecule's, if that is larger. Other forms, conformers and orbital degeneracy aren't counted. Solutes are at 1 mol/L, and water is the pure liquid.", "energies": "Final energies are single points by PySCF, in the def2-TZVPD basis with density fitting, in SMD's continuum of water at 25 °C, with SMD18's radii for Br and I and at least 2 Å for each metal. Elements past Kr have def2's scalar-relativistic core potentials, and there is no other relativity, no spin–orbit coupling and no counterpoise correction. The second continuum is C-PCM, with 1.2 times the van der Waals radii (1.32 Å for H, and at least 2.4 Å for metals) and no surface tensions. The values in a vacuum are on the same structures. There most ions with two or more negative charges don't bind their last electrons, which only the basis holds in. CCSD(T) is a composite estimate of its basis limit in a vacuum, with ωB97M-V's solvation energy added: Hartree–Fock in quadruple zeta, MP2's correlation extrapolated from triple and quadruple zeta (both by PySCF), and Psi4's DLPNO-CCSD(T) less its local MP2 in triple zeta, with its normal cut-offs, but for a tight one on pairs and looser ones on triples. The bases are jun-cc-pV(n+d)Z for H, B to F and Al to Cl, cc-pwCVnZ for the d block, and aug-cc-pwCVnZ less its highest diffuse shell for the heavier p block, with core potentials from Cu on. The d block's outer cores and the heavier p block's d shells are correlated, and other cores are frozen. On 14 small reactions of ours, the local approximation was 0.014 eV (0.6% of their mean size) from canonical CCSD(T) on average, and at most 0.04 eV (3%), and bound every complex a little too weakly.", "water": "With outer waters, a water molecule's chemical potential is the step from (H₂O)₁₂ to (H₂O)₁₃, by the means of about 16 searches of each. Without them, it's that of one molecule in the continuum, at 55.34 mol/L.", "properties": "Charges, spins and Wiberg's bond orders are of ωB97M-V's orbitals in SMD, in intrinsic atomic orbitals that are built on the free atoms' Hartree–Fock orbitals. The frontier levels are that calculation's too, where the lowest empty one is often a diffuse state, and the dipole is about the centre of mass.", "tests": "Of 464 species that were searched again with twice the starts, 13 came out over 14 kJ/mol lower with outer waters, which is 2.5 powers of ten in a constant, and 13 as much higher. The largest fall was 25 kJ/mol. Of 925 searches of outer waters on ions that had several, 1 ended over 25 kJ/mol above their middle one, or the lower of two. Such a stray is left out, but wouldn't be noticed in a complex with a ligand, which nearly always has only one. In 189 reactions with no outer waters, ωB97M-V/def2-QZVPPD was 2.9 kJ/mol from the main method on average (4.2% of their free energies' mean size). In 189 reactions with no outer waters, ωB97M-V by Psi4 was 0.9 kJ/mol from the main method on average (1.3% of their free energies' mean size).", "runs": "The runs below include those on rival forms, whose warnings needn't apply to the forms that are used."}, "results": [{"model": "with 12 outer waters", "equation": "[Au(H₂O)₄]³⁺ + NO₃⁻ ⇌ [Au(NO₃)(H₂O)₃]²⁺ + H₂O", "known_error": "Against 553 binding constants that were measured, or follow from measured constants, ωB97M-V's values with 12 outer waters were 2.5 powers of ten off on average (50% of their mean size), with a mean error of +1.8. The other methods' average misses were: PBE0-D3(BJ) 3.3, r²SCAN-D4 2.9, CCSD(T) 2.5 (on 131). Between like-charged cases that differ only in the ion or the ligand, the 2741 changes were off by 67% of their measured mean size, and 92% of the 1754 of a power of ten or more had the right sign. Within one oxidation state, the 2708 changes were off by 67% of their measured mean size, and 92% of the 1736 of a power of ten or more had the right sign. The check of ωB97M-V, whose marks were 2 powers of ten, 50% and 85%, was missed. For the 270 with a ligand that we class, like this one, as binding by one donor, the mean error was +0.3, with a standard deviation of 1.9. For the 51 with this case's charges, the mean error was +0.3, with a standard deviation of 2.1. For the 27 with this ligand, the mean error was +0.6, with a standard deviation of 1.5. Too few have this ion to give an error for those.", "scatter": "Independent searches of one solute's outer waters scatter by about 6 kJ/mol, which here is a standard deviation of about 1.3 in the value.", "log₁₀ K of binding": {"ωB97M-V": 0.6, "PBE0-D3(BJ)": 2.3, "r²SCAN-D4": 3.0, "CCSD(T)": 4.7}, "agreement": "The 4 methods agree in sign, and span 4.1. They share the structures and the model of the water, whose errors aren't in that spread."}, {"model": "with no outer waters", "equation": "[Au(H₂O)₄]³⁺ + NO₃⁻ ⇌ [Au(NO₃)(H₂O)₃]²⁺ + H₂O", "known_error": "Against 553 binding constants that were measured, or follow from measured constants, ωB97M-V's values with no outer waters were 9.3 powers of ten off on average (185% of their mean size), with a mean error of +9.3. The other methods' average misses were: PBE0-D3(BJ) 10.0, r²SCAN-D4 10.1, LC-ωPBE-D3(BJ) 10.4, CCSD(T) 9.1 (on 188). Between like-charged cases that differ only in the ion or the ligand, the 2741 changes were off by 121% of their measured mean size, and 93% of the 1754 of a power of ten or more had the right sign. Within one oxidation state, the 2708 changes were off by 120% of their measured mean size, and 93% of the 1736 of a power of ten or more had the right sign. The check of ωB97M-V, whose marks were 2 powers of ten, 50% and 85%, was missed. For the 270 with a ligand that we class, like this one, as binding by one donor, the mean error was +6.9, with a standard deviation of 5.1. For the 51 with this case's charges, the mean error was +10.5, with a standard deviation of 5.4. For the 27 with this ligand, the mean error was +2.0, with a standard deviation of 1.7. Too few have this ion to give an error for those.", "log₁₀ K of binding": {"ωB97M-V": 10.5, "PBE0-D3(BJ)": 11.4, "r²SCAN-D4": 14.3, "LC-ωPBE-D3(BJ)": 9.8, "CCSD(T)": 14.6}, "agreement": "The 5 methods agree in sign, and span 4.8, or 46% of ωB97M-V's value. They share the structures and the model of the water, whose errors aren't in that spread.", "in_another_continuum": {"ωB97M-V in C-PCM": 20.6}}], "free_energy's_parts_kJ_per_mol": {"ωB97M-V energy in a vacuum": -1379.2, "ωB97M-V SMD solvation": 1313.8, "B3LYP-D4 nuclear motion, with spin and symmetry": 5.4, "total with no outer waters": -60.0, "ωB97M-V change to the model with outer waters": 56.3, "total with 12 outer waters": -3.7}, "species": [{"species": "[Au(H₂O)₄]³⁺", "spin": "singlet", "spins_tried": ["singlet"], "coordination_number": 4, "shape": "square planar", "bonds_to_the_centre": [{"donor": "H₂O", "B3LYP-D4_lengths_Å": [2.005, 2.006, 2.009, 2.01], "ωB97M-V_bond_orders": [0.42, 0.42, 0.41, 0.41]}], "ωB97M-V_charges_e": {"Au": 1.64, "H₂O, on average": 0.34}, "most_positive_proton": {"on": "O", "ωB97M-V_charge_e": 0.486, "B3LYP-D4_bond_length_Å": 0.983}, "ωB97M-V_levels_eV": {"highest filled": -14.018, "lowest empty": -3.319}, "ωB97M-V_dipole_D": 3.9, "ωB97M-V_SMD_solvation_energy_kJ_per_mol": -2178.4, "CCSD_T1_diagnostic": 0.0157, "B3LYP-D4_zero_point_energy_kJ_per_mol": 276.8, "B3LYP-D4_symmetric_stretch_of_the_bonds_to_the_centre_cm⁻¹": 516, "symmetry_number": 8, "searched": {"relaxations by the learned potential": 264, "constitutions ranked by DFT": 4, "forms that DFT began to relax": 7}, "its_clusters_with_outer_waters": [{"hydrogen_bonds_given_to_the_outer_waters": 8, "hydrogen_bonds_taken_from_them": 1, "ωB97M-V_charge_on_them_e": 1.13, "B3LYP-D4_bonds_to_the_centre_Å": {"H₂O": [1.992, 2.002, 2.002, 2.007]}, "ωB97M-V_chemical_potential_less_that_with_no_outer_waters_kJ_per_mol": -177.4}, {"hydrogen_bonds_given_to_the_outer_waters": 8, "hydrogen_bonds_taken_from_them": 0, "ωB97M-V_charge_on_them_e": 1.13, "B3LYP-D4_bonds_to_the_centre_Å": {"H₂O": [1.994, 1.999, 1.999, 2.001]}, "ωB97M-V_chemical_potential_less_that_with_no_outer_waters_kJ_per_mol": -181.1}, {"hydrogen_bonds_given_to_the_outer_waters": 8, "hydrogen_bonds_taken_from_them": 1, "ωB97M-V_charge_on_them_e": 1.11, "B3LYP-D4_bonds_to_the_centre_Å": {"H₂O": [1.993, 2.0, 2.009, 2.01]}, "ωB97M-V_chemical_potential_less_that_with_no_outer_waters_kJ_per_mol": -176.1}]}, {"species": "NO₃⁻", "spin": "singlet", "ωB97M-V_most_negative_donor's_charge_e": -0.6, "ωB97M-V_levels_eV": {"highest filled": -9.76, "lowest empty": 1.329}, "ωB97M-V_dipole_D": 0.0, "ωB97M-V_SMD_solvation_energy_kJ_per_mol": -255.6, "CCSD_T1_diagnostic": 0.0188, "B3LYP-D4_zero_point_energy_kJ_per_mol": 36.6, "symmetry_number": 6, "searched": {"relaxations by the learned potential": 132, "constitutions ranked by DFT": 1, "forms that DFT began to relax": 1}, "its_clusters_with_outer_waters": [{"hydrogen_bonds_given_to_the_outer_waters": 0, "hydrogen_bonds_taken_from_them": 5, "ωB97M-V_charge_on_them_e": -0.22, "ωB97M-V_chemical_potential_less_that_with_no_outer_waters_kJ_per_mol": 8.0}, {"hydrogen_bonds_given_to_the_outer_waters": 0, "hydrogen_bonds_taken_from_them": 5, "ωB97M-V_charge_on_them_e": -0.22, "ωB97M-V_chemical_potential_less_that_with_no_outer_waters_kJ_per_mol": 6.3}, {"hydrogen_bonds_given_to_the_outer_waters": 0, "hydrogen_bonds_taken_from_them": 6, "ωB97M-V_charge_on_them_e": -0.24, "ωB97M-V_chemical_potential_less_that_with_no_outer_waters_kJ_per_mol": 8.5}]}, {"species": "[Au(NO₃)(H₂O)₃]²⁺", "spin": "singlet", "spins_tried": ["singlet"], "coordination_number": 4, "shape": "square planar", "opposite_each_other": ["H₂O and H₂O", "H₂O and O of NO₃"], "bonds_to_the_centre": [{"donor": "O of NO₃", "B3LYP-D4_lengths_Å": [1.979], "ωB97M-V_bond_orders": [0.51]}, {"donor": "H₂O", "B3LYP-D4_lengths_Å": [2.019, 2.02, 2.041], "ωB97M-V_bond_orders": [0.39, 0.39, 0.35]}], "ωB97M-V_charges_e": {"Au": 1.59, "NO₃": -0.52, "H₂O, on average": 0.31}, "most_positive_proton": {"on": "O", "ωB97M-V_charge_e": 0.48, "B3LYP-D4_bond_length_Å": 0.981}, "ωB97M-V_levels_eV": {"highest filled": -11.747, "lowest empty": -2.952}, "ωB97M-V_dipole_D": 14.99, "ωB97M-V_SMD_solvation_energy_kJ_per_mol": -1089.4, "CCSD_T1_diagnostic": 0.0216, "B3LYP-D4_zero_point_energy_kJ_per_mol": 250.1, "symmetry_number": 2, "searched": {"relaxations by the learned potential": 176, "constitutions ranked by DFT": 7, "forms that DFT began to relax": 8}, "B3LYP-D4_harmonic_wavenumbers_cm⁻¹": "28 82 108 119 168 180 191 209 221 254 262 368 487 494 536 706 754 769 788 790 798 893 929 982 1004 1330 1589 1602 1629 1652 3608 3617 3624 3679 3684 3690", "B3LYP-D4_atoms_Å": "Au 0.000 0.000 0.000; O -0.713 1.846 -0.034; N 0.218 2.842 0.042; O 1.384 2.534 0.140; O -0.262 3.948 0.002; O -0.102 -0.075 -2.015; O -0.023 0.057 2.020; O 0.645 -1.936 -0.046; H -0.294 0.801 -2.416; H 0.740 -0.388 -2.410; H 0.619 0.710 2.373; H 0.205 -0.808 2.423; H 1.504 -2.049 0.413; H 0.014 -2.547 0.390", "its_clusters_with_outer_waters": [{"hydrogen_bonds_given_to_the_outer_waters": 6, "hydrogen_bonds_taken_from_them": 2, "ωB97M-V_charge_on_them_e": 0.84, "B3LYP-D4_bonds_to_the_centre_Å": {"O of NO₃": [2.01], "H₂O": [1.999, 2.003, 2.003]}, "ωB97M-V_chemical_potential_less_that_with_no_outer_waters_kJ_per_mol": -123.3}], "the_first_cluster's_B3LYP-D4_atoms_Å": "Au 0.000 0.000 0.000; O -1.928 -0.544 0.168; N -2.860 0.307 -0.263; O -2.522 1.414 -0.650; O -3.996 -0.119 -0.224; O -0.189 -0.072 -1.989; O 0.066 0.059 2.001; O 1.959 0.377 -0.180; H 0.225 0.788 -2.430; H 0.287 -0.913 -2.358; H 0.374 1.000 2.321; H 0.717 -0.656 2.368; H 2.235 1.293 0.221; H 2.536 -0.377 0.241; O 0.893 3.869 -1.047; H 0.949 4.801 -1.310; H 0.124 3.804 -0.414; O 3.337 -1.558 0.698; H 3.334 -2.161 -0.101; H 4.266 -1.339 0.875; O 1.064 2.924 5.292; H 1.265 3.853 5.493; H 1.788 2.425 5.704; O 4.677 -1.514 -3.285; H 4.268 -0.632 -3.110; H 5.613 -1.411 -3.057; O 0.734 2.405 2.655; H 0.900 2.613 3.611; H 1.550 2.612 2.148; O 3.345 0.838 -2.672; H 3.998 1.521 -2.453; H 2.925 0.610 -1.817; O 0.868 -2.211 -2.866; H 1.690 -2.497 -2.391; H 1.118 -2.149 -3.801; O 1.623 -1.781 2.821; H 2.078 -1.575 3.652; H 2.328 -1.813 2.130; O 2.585 2.686 0.654; H 2.098 3.254 -0.004; H 3.526 2.913 0.592; O 3.172 -2.930 -1.576; H 3.371 -3.879 -1.595; H 3.818 -2.497 -2.201; O 0.817 1.984 -3.040; H 1.760 1.712 -3.105; H 0.811 2.701 -2.357; O -1.037 3.506 0.794; H -0.506 3.141 1.537; H -1.560 2.755 0.462"}], "run_times": ["a search by a learned potential (OrbMol-v2, with a cheap continuum), with single points by B3LYP-D4 in C-PCM water in PySCF, 3 runs (3 to 13 atoms): 18 to 87 s each on 8 vCPUs (AMD EPYC, Intel Xeon).", "relaxation of the likeliest forms by B3LYP-D4 in C-PCM water, in PySCF, 3 runs (3 to 13 atoms): 17 to 356 s each on 4 vCPUs (AMD EPYC).", "a search by a learned potential (OrbMol-v2, with a cheap continuum), with single points and forces by B3LYP-D4 in C-PCM water in PySCF, 2 runs (16 to 17 atoms): 75 to 275 s each on 8 vCPUs (AMD EPYC, Intel Xeon).", "relaxation of the likeliest forms by B3LYP-D4 in C-PCM water, in PySCF, 2 runs (16 to 17 atoms): 182 to 535 s each on 8 vCPUs (AMD EPYC).", "vibrations by B3LYP-D4 in C-PCM water, in PySCF, 3 runs (3 to 13 atoms): 5 to 308 s each on 4 vCPUs (AMD EPYC, Intel Xeon).", "def2-TZVPD single points in PySCF, in four functionals in SMD water, and in ωB97M-V also in C-PCM and a vacuum, 8 runs (3 to 14 atoms): 11 to 481 s each on 4 vCPUs (AMD EPYC).", "a search of outer waters by a learned potential (OrbMol-v2, with a cheap continuum), 7 runs (40 to 50 atoms): 620 to 1,319 s each on 32 vCPUs (AMD EPYC, Intel Xeon).", "relaxation with outer waters by B3LYP-D4 in C-PCM water, in PySCF, 7 runs (40 to 50 atoms): 320 to 935 s each on 16 vCPUs (AMD EPYC, Intel Xeon).", "vibrations with outer waters by B3LYP-D4 in C-PCM water, in PySCF, 11 runs (40 to 50 atoms): 932 to 1,664 s each on 32 vCPUs (AMD EPYC, Intel Xeon).", "def2-TZVPD single points in PySCF, in three functionals in SMD water, 4 runs (49 to 50 atoms): 1,014 to 1,872 s each on 16 vCPUs (AMD EPYC).", "def2-TZVPD single points in PySCF, in three functionals in SMD water, 3 runs (40 atoms): 1,095 to 1,129 s each on 8 vCPUs (Intel Xeon).", "vibrations by B3LYP-D4 in C-PCM water, in PySCF (14 atoms): 152 s on 16 vCPUs (AMD EPYC)."]}